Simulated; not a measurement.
{"formula": "PrCu2Si2", "space_group": "I4/mmm", "property": "optical response and colour of a metal", "method": {"name": "r²SCAN", "program": "our DFT code", "known_error": "In our tests on 21 metals, its reflectance near 633 nm missed the measured one by 4 percentage points in the median, but by 19 to 28 in copper, TiN and AuAl₂, and in an earlier test by 38 in VN."}, "notes": ["The spectrum is that of independent particles, without local fields or spin–orbit coupling. The free electrons' damping isn't calculated, but taken as 0.1 eV. The transitions between bands are smeared by 0.1 eV, and their lifetimes, which would smooth peaks and dips, are left out.", "A reflectance is a flat surface's at normal incidence, and the colour is that of its mirror reflection in daylight. They and ε are means over polarisations. The film is free-standing and has that mean ε, and the sunlight is AM1.5G. The sphere is far smaller than the wavelength, and a value for a range is a mean over photon energy.", "r²SCAN puts the filled d bands of Cu too high, so any transitions from them begin too low, in a true metal by some tenths of an eV. The 4f electrons of Pr are held in the core, so every transition from or to them is missing.", "The lowest plasmon is taken as the first energy at which ε₁ rises through zero with an ε₂ under 2, or under 5 if that zero is sharp. The strongest peak of energy loss can lie far higher. Over 8 eV ε₁ often grazes zero, so the plasmon can be many eV wide, and another zero could have counted. Its energy hasn't been tested against measurement.", "The remaining notes are on the crystal's structure and ground state.", "Pr is calculated as trivalent, with its 4f electrons held in the core, so their moment and levels are left out. Its PAW file is pslibrary's, regenerated with an added f projector that was set by agreement with VASP."], "caution": "The crystal's structure or ground state is in some doubt; see the notes after the results.", "values": {"unscreened_plasma_energy_of_free_electrons_eV": 5.25, "polarisation_of_plasmon_and_onset": "none, as they are those of the mean ε", "lowest_plasmon_eV": 15.48, "interband_onset_eV": null, "reflectance_percent": {"450 nm": 48, "550 nm": 48, "633 nm": 53, "650 nm": 54}, "permittivity_at_633_nm": {"ε1": 0.3, "ε2": 20}, "interband_ε2": {"0.5 eV": 15, "0.75 eV": 14, "1 eV": 12, "1.25 eV": 15, "1.5 eV": 20, "2 eV": 19, "3 eV": 13, "5 eV": 9.4}, "colour_CIELAB": {"L*": 75, "a*": 4, "b*": 1, "C*": 4}, "sunlight_absorbed_by_an_opaque_piece_percent": 46, "daylight_through_a_10_nm_film_percent": 27, "width_of_hyperbolic_range_eV": 0.0, "absorption_of_a_small_sphere_in_water_um2_per_um3": {"400 to 700 nm": 15, "700 to 1350 nm": 6.7}, "mean_interband_ε2_from_800_to_2500_nm": 15}, "structure": {"cell": {"a": 4.094, "c": 9.901}, "sites": [["Pr", "2a", 0, 0, 0], ["Cu", "4d", 0, 0.5, 0.25], ["Si", "4e", 0, 0, 0.3777]], "relaxed_in": "r²SCAN", "starting_structure": "a calculated one from the Materials Project"}, "ground_state": {"method": "r²SCAN", "program": "our DFT code", "energy_above_hull_meV_per_atom": 0, "magnetic_order_without_4f_moments": "none"}, "notes_on_the_results": {"notes": ["The free electrons' plasma energy is 5.25 eV (5.2 across c and 5.3 along c). The mean ε₁ first rises through zero at 1.11 eV, but with an ε₂ of 15 that is too damped to count as a plasmon. The lowest zero that is sharp, or has little loss, is the plasmon at 15.48 eV.", "Up to 8 eV, the mean ε₂ of the transitions between bands has a local peak of 21 at 1.8 eV. It is already over 1 at 0.3 eV, the lowest energy that is looked at, so no onset is given. A clear window, in which it stays under 1 just above the plasmon, is looked for only where the plasmon lies under 5 eV.", "At 633 nm, by axis, ε is 0.62 + 20i across c and −0.35 + 21i along c.", "Between 0.5 and 5 eV, a small sphere of it in water absorbs with its most prominent peak at 1.04 eV, where its cross-section for each volume is 8.0 μm² per μm³ and ε is −2.2 + 11i for the polarisation that absorbs most. By 5 eV that cross-section has risen further, to 55. The sphere's plasmon needs ε₁ near −3.5 and a small ε₂.", "From 3.62 eV to 4.05 eV, ε₁ is negative for one polarisation and positive for another, and that is the widest of several such stretches. But to count as hyperbolic it has to be larger in size than ε₂ in both, and no such range is 0.05 eV wide. Within that stretch it comes nearest at 3.69 eV, where ε is 1.1 + 12i across c and −1.2 + 13i along c.", "The remaining notes are on the crystal's structure and ground state.", "Learned potentials relaxed some other structures of this formula and put them higher, and DFT didn't calculate them, so one may still be lower."]}, "run_times": {"this_property": ["Our DFT code, r²SCAN single point with independent-particle optics (5 atoms, 864 k-points, 31 empty bands): 2.5 min on 4 vCPUs (AMD EPYC)."]}}